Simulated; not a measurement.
{"material": "amorphous Ge₂₆Si₂₃Te₅₁", "nominal_atomic_percent": {"Ge": 26.0, "Si": 23.0, "Te": 51.0}, "how_its_cells_were_made": "A learned potential (a NEP) cooled 6 melts of about 100 atoms (starting temperature 1200 K) at 0.7 K/ps, under 0.3 GPa, and another, PET-MAD, annealed them. VASP, in r²SCAN+rVV10 without spin, then relaxed each glass's atoms and volume at 0 K. The melts were cooled under a load, which was chosen to bring six trial glasses near their measured densities. So fast a quench leaves more disorder than a real glass has, and the composition may really crystallise or unmix.", "cells": 6, "density": {"method": "The volume that VASP's r²SCAN+rVV10 gave after the learned potential's quench.", "known_error": "It was about 4% under the measured density in 32 chalcogenide glasses and films.", "g_per_cm3": 4.75}, "thermal_conductivity": {"method": "Calculated by the harmonic theory of Allen and Feldman, in r²SCAN+rVV10 without spin, by our plane-wave PAW DFT code. That relaxed each cell's atoms again at its volume, to 0.003 eV/Å, and found its force constants by perturbation theory, at 300 eV and Γ. They were interpolated to 4×4×4 wavevectors, with the long-ranged forces of the Born charges. Those forces are left out in cells 1, 3, 4 and 5, where the filled and empty levels at that k-point, which may be a defect's, lie within 0.5 eV, and the levels there are smeared by 0.05 eV. A mode's diffusivity sums its couplings to the others by the heat flux, and we gave that sum's delta function a Gaussian's standard deviation of 0.37 to 0.39 meV, which is four spacings of the lower half of the modes. The modes have Bose–Einstein statistics, and the structure is frozen at every temperature. Anharmonicity, the long free paths of sound waves, any electrons' heat and a film's interfaces are left out.", "known_error": "It usually reads low, and it failed its check on changes. For about 35 chalcogenide glasses and films at room temperature, it gave a median of about 0.75 of the measured value, and 0.6 to 1.15 for eight in ten. Most bulk selenides read about 0.7, as did Ge₂Sb₂Te₅, the best-measured film, while one laboratory's films and two Te-rich glasses mostly read high. It followed the changes among bulk Ge–Ga–Se glasses, but among like tellurides it did worse than assuming none. Other temperatures are unchecked, and many such glasses soften or crystallise below 600 K.", "numerical_tests": "In tests on about ten chalcogenide cells, another k-point moved the value at 300 K by up to 4%, and the recommended 500 eV by about 1% at most. Leaving out the Born charges' forces lowered it by 2 to 6%. VASP's force constants, with our own sum, gave 7% more in one cell. Twice the atoms moved GeSe₂'s by −1 ± 3%.", "at_300_k_w_per_m_k": 0.138, "its_standard_error_over_the_cells": 0.002, "by_cell_at_300_k_w_per_m_k": {"1": 0.143, "2": 0.146, "3": 0.137, "4": 0.138, "5": 0.133, "6": 0.133}, "thermal_diffusivity_at_300_k_mm2_per_s": 0.113, "by_temperature_w_per_m_k": {"100 K": 0.127, "150 K": 0.133, "200 K": 0.136, "250 K": 0.138, "300 K": 0.138, "400 K": 0.139, "500 K": 0.14, "600 K": 0.14}}, "minimum_thermal_conductivity": {"method": "Cahill and Pohl's formula, for comparison, with the speeds of sound from Voigt's averages of VASP's r²SCAN+rVV10 elastic constants. For those a learned potential proposed how the ions follow a strain.", "known_error": "It reads high. For about 35 chalcogenides, the value at 300 K was a median 1.3 times the measured one, and 1.1 to 2.1 for eight in ten. Such cells' Young's moduli average about 14% under the measured ones, so the speeds are probably a little low.", "longitudinal_and_transverse_speeds_km_per_s": [2.64, 1.47], "at_300_k_w_per_m_k": 0.3, "at_high_temperature_w_per_m_k": 0.31}, "thermodynamics": {"method": "Our harmonic sums over the same r²SCAN+rVV10 modes of our DFT code, at constant volume.", "known_error": "They weren't checked against measurements. They leave out anharmonicity, expansion, the glass transition and the configurational entropy.", "heat_capacity_j_per_g_k": {"100 K": 0.187, "150 K": 0.221, "200 K": 0.24, "250 K": 0.251, "300 K": 0.258, "400 K": 0.265, "500 K": 0.269, "600 K": 0.271}, "vibrational_entropy_at_300_k_j_per_k_and_mole_of_atoms": 40.7, "zero_point_energy_mev_per_atom": 29.2}, "vibrations": {"method": "Our sums over the same harmonic r²SCAN+rVV10 modes and Allen–Feldman diffusivities of our DFT code, with the cells pooled. A participation ratio is 1 where all atoms share a mode's energy equally.", "known_error": "They weren't checked against measurements. In four cells of various glasses, VASP's wavenumbers agreed within about 5 cm⁻¹ (root mean square). So small a cell describes the lowest band poorly, and overstates a localised mode's participation ratio.", "columns": ["per cent of the modes", "their mean diffusivity in mm²/s", "per cent of the conductivity at 300 K", "their mean participation ratio at Γ", "per cent of the infrared intensity at Γ, by the Born charges of cells 2 and 6"], "by_wavenumber_per_cm": {"0 to 50": [16.5, 0.296, 46.2, 0.33, 2.8], "50 to 100": [29.3, 0.151, 41.5, 0.38, 10.5], "100 to 150": [14.0, 0.054, 6.9, 0.21, 15.5], "150 to 200": [12.0, 0.024, 2.6, 0.11, 15.4], "200 to 250": [6.9, 0.012, 0.7, 0.08, 10.4], "250 to 300": [2.8, 0.005, 0.1, 0.05, 5.4], "300 to 350": [7.7, 0.017, 1.0, 0.06, 24.2], "350 to 400": [7.3, 0.018, 0.9, 0.06, 12.9], "400 to 450": [1.5, 0.002, 0.0, 0.04, 1.5], "450 to 500": [1.9, 0.003, 0.0, 0.04, 1.2], "500 to 550": [0.1, 0.0, 0.0, 0.03, 0.1]}}, "run_times": ["r²SCAN+rVV10 relaxation, perturbation theory and Allen–Feldman sums in our DFT code, 4 runs (100 atoms): 742 to 1,431 s each on 16 vCPUs (AMD EPYC, Intel Xeon).", "r²SCAN+rVV10 relaxation, perturbation theory with a field and Allen–Feldman sums in our DFT code, 2 runs (100 atoms): 874 to 917 s each on 16 vCPUs (AMD EPYC)."]}